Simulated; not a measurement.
{"material": "amorphous Si₆₇Y₃₃ oxide", "family": "silicate glasses and oxynitrides", "design": {"base": "Si", "second": "Y", "second_percent": 33, "third": null, "third_percent": 0, "fourth": null, "fourth_percent": 0, "nitrogen": 0}, "nominal_atomic_percent": {"O": 64.73, "Si": 23.63, "Y": 11.64}, "method": "One cell of this glass, which learned potentials quenched from the melt and DFT then relaxed. One cell's values scatter about the glass's. Springs kept the hot anions from pairing. So fast a quench leaves more disorder than a real glass has, and the composition may really crystallise or unmix. VASP then calculated the cells in r²SCAN+rVV10 at one k-point, without spin. A cell counts as relaxed if no force is over 0.15 eV/Å. A learned potential proposes how the ions follow a strain or a field, and directions in which it slides are pinned. That can leave one cell's modulus a fifth too high. The moduli are Voigt's averages, an upper bound. Neighbours are counted within 1.32 times the cation's usual distance to its three nearest anions, and their means are over the cations. The mean bond length averages each kind of bond's median. The formation energy is from the elements' crystals and molecules, whose runs had their own cutoff and k-meshes, with no correction. The electrons' responses are plain r²SCAN's. The spectrum is of independent electrons on a finer mesh, with the empty bands raised by HSE06's shift. Tauc's line is fitted where α is 30,000 to 200,000 per cm, and no gap is given where it ends well below the cells' lowest transitions. The index is at 633 nm, from ε∞ in a finite field, with that spectrum's dispersion.", "check_against_measurements": {"summary": "Against measurements on dense films and bulk glasses of oxides and oxynitrides, this method's mean error, and its root-mean-square error in a change, were: density 1% low and 5% (45 cases); Young's modulus 18% low and 21% (29 cases); index 1% high and 3% (34 cases); dielectric constant κ 3% low and 37% (76 cases); Tauc gap 13% low and 23% (31 cases, and 1 with no value). Over amorphous materials of all sorts, they were 1% high and 2% for 50 bond lengths, and 1% high and 13% for 53 coordination numbers. No formation energy or thermal conductivity was compared.", "properties": {"density": {"bar": "met", "least_change_taken_as_resolved": "12%"}, "Young's modulus": {"bar": "missed, with an error in a change of 21% (23% among films), against a bar of 11% and 64% for predicting no change", "least_change_taken_as_resolved": "26%"}, "refractive index": {"bar": "missed, with an error in a change of 4.1% among films, against a bar of 3.5% and 19% for predicting no change", "least_change_taken_as_resolved": "7%"}, "dielectric constant κ": {"bar": "missed, with an error in a change of 37% (45% among films), against a bar of 15% and 90% for predicting no change", "least_change_taken_as_resolved": "45%"}, "Tauc gap": {"bar": "missed, with an error in a change of 23%, against a bar of 9% and 39% for predicting no change", "least_change_taken_as_resolved": "26%"}, "mean bond length": {"bar": "missed, with an error in a change of 2.7% among films, against a bar of 2% and 22% for predicting no change", "least_change_taken_as_resolved": "4%"}, "mean coordination number": {"bar": "missed, with an error in a change of 13% (15% among films), against a bar of 10% and 69% for predicting no change", "least_change_taken_as_resolved": "17%"}}}, "atoms_in_the_cell": {"O": 66, "Si": 24, "Y": 12}, "density_g_per_cm3": 3.4, "youngs_modulus_gpa": 92.176, "mean_coordination": 4.778, "mean_bond_length_angstrom": 1.925, "formation_energy_ev_per_atom": -3.264, "static_dielectric_constant": 7.805, "refractive_index": 1.671, "tauc_gap_ev": 6.608, "bulk_modulus_gpa": 64.747, "shear_modulus_gpa": 36.499, "electronic_dielectric_constant": 2.747, "hse06_gap_between_levels_at_gamma_ev": 5.84, "failures": [], "structure_from_the_learned_potential": {"cubic_cell_side_angstrom": 11.097, "positions_angstrom": {"O": [[5.894, 3.326, 9.423], [8.225, 3.08, 10.564], [5.51, 10.783, 1.43], [6.829, 8.114, 8.809], [2.655, 10.535, 7.482], [11.037, 4.3, 6.006], [6.46, 4.746, 0.723], [5.839, 4.069, 3.307], [7.48, 6.022, 2.987], [4.142, 9.387, 10.052], [7.06, 1.694, 5.107], [3.516, 3.827, 2.162], [4.674, 1.629, 2.684], [7.084, 7.356, 6.327], [8.075, 7.952, 11.046], [10.847, 4.383, 3.369], [9.439, 8.388, 4.468], [0.412, 0.952, 7.1], [6.003, 0.101, 9.388], [0.928, 9.246, 5.006], [3.985, 2.82, 4.756], [6.768, 3.829, 6.572], [6.707, 10.519, 3.948], [1.58, 5.494, 1.96], [10.512, 2.092, 4.478], [9.704, 10.872, 5.798], [1.041, 10.588, 2.307], [4.671, 5.32, 5.598], [10.932, 8.129, 1.867], [10.693, 7.552, 6.55], [0.614, 5.556, 9.18], [10.253, 5.369, 0.31], [8.059, 11.017, 10.94], [2.684, 7.105, 9.962], [2.662, 4.635, 10.819], [6.676, 8.697, 1.987], [2.417, 0.66, 5.078], [9.415, 0.224, 8.45], [8.667, 3.918, 4.984], [9.038, 6.238, 9.199], [0.364, 6.72, 4.218], [4.834, 8.611, 6.956], [4.111, 7.81, 1.02], [2.237, 8.254, 2.804], [9.144, 10.204, 2.104], [10.965, 7.713, 10.203], [5.443, 6.139, 8.071], [2.775, 5.086, 8.152], [8.208, 3.554, 2.295], [10.215, 1.253, 0.85], [1.943, 9.194, 0.395], [4.828, 0.285, 5.512], [4.171, 6.678, 3.51], [3.846, 2.008, 7.213], [8.882, 2.157, 6.983], [2.707, 7.167, 5.789], [2.23, 5.056, 4.466], [3.628, 1.082, 0.206], [7.111, 10.561, 6.59], [1.204, 2.949, 1.114], [10.55, 10.187, 10.844], [9.188, 8.797, 8.799], [6.072, 2.151, 0.585], [1.682, 0.745, 9.439], [4.497, 9.248, 3.359], [0.514, 9.654, 8.47]], "Si": [[4.492, 3.127, 3.252], [1.13, 9.011, 1.856], [3.472, 6.081, 4.877], [4.922, 1.198, 1.148], [5.884, 7.543, 7.497], [7.05, 4.63, 2.259], [10.591, 9.161, 9.597], [9.862, 0.796, 7.034], [10.451, 6.178, 10.08], [6.464, 0.201, 5.356], [2.239, 4.177, 1.225], [0.98, 5.463, 3.457], [9.401, 10.944, 0.734], [8.24, 7.624, 9.5], [3.671, 1.488, 5.673], [7.841, 2.839, 5.917], [5.915, 9.851, 2.743], [3.791, 7.953, 2.6], [3.199, 8.368, 10.834], [6.658, 3.442, 10.84], [1.254, 11.056, 8.101], [2.257, 5.59, 9.581], [10.31, 3.63, 4.759], [10.937, 8.044, 5.011]], "Y": [[1.326, 0.783, 0.482], [3.979, 0.42, 9.028], [6.357, 9.513, 10.785], [8.812, 8.044, 2.243], [6.802, 5.564, 5.091], [3.241, 9.41, 5.721], [7.74, 1.294, 9.246], [4.811, 4.167, 7.677], [9.904, 3.404, 1.109], [1.021, 5.885, 6.801], [0.368, 0.201, 4.366], [8.634, 9.043, 6.519]]}}, "structure_relaxed_by_dft": {"cubic_cell_side_angstrom": 11.096, "positions_angstrom": {"O": [[5.877, 3.311, 9.421], [8.219, 3.077, 10.558], [5.528, 10.788, 1.448], [6.82, 8.111, 8.813], [2.665, 10.546, 7.488], [11.063, 4.265, 5.989], [6.447, 4.747, 0.72], [5.835, 4.075, 3.307], [7.471, 6.031, 2.988], [4.145, 9.39, 10.049], [7.059, 1.708, 5.098], [3.52, 3.827, 2.16], [4.676, 1.632, 2.704], [7.068, 7.368, 6.329], [8.08, 7.953, 11.045], [10.846, 4.394, 3.354], [9.429, 8.376, 4.48], [0.414, 0.96, 7.105], [6.0, 0.096, 9.392], [0.921, 9.241, 5.016], [3.979, 2.835, 4.77], [6.775, 3.843, 6.572], [6.714, 10.506, 3.973], [1.589, 5.508, 1.948], [10.502, 2.085, 4.432], [9.71, 10.868, 5.801], [1.035, 10.577, 2.304], [4.678, 5.324, 5.601], [10.932, 8.109, 1.865], [10.695, 7.527, 6.558], [0.619, 5.55, 9.183], [10.251, 5.37, 0.313], [8.054, 11.013, 10.945], [2.687, 7.104, 9.949], [2.675, 4.631, 10.812], [6.677, 8.687, 1.998], [2.411, 0.665, 5.073], [9.417, 0.229, 8.455], [8.678, 3.925, 4.976], [9.035, 6.233, 9.193], [0.366, 6.722, 4.213], [4.826, 8.619, 6.95], [4.11, 7.811, 1.016], [2.239, 8.253, 2.806], [9.146, 10.188, 2.107], [10.961, 7.712, 10.19], [5.433, 6.142, 8.079], [2.778, 5.073, 8.142], [8.206, 3.566, 2.29], [10.219, 1.248, 0.858], [1.938, 9.184, 0.388], [4.829, 0.302, 5.517], [4.184, 6.677, 3.507], [3.84, 2.009, 7.222], [8.888, 2.157, 6.968], [2.706, 7.166, 5.781], [2.235, 5.057, 4.453], [3.631, 1.073, 0.225], [7.117, 10.599, 6.618], [1.206, 2.953, 1.115], [10.542, 10.18, 10.841], [9.177, 8.795, 8.792], [6.072, 2.15, 0.592], [1.674, 0.748, 9.45], [4.499, 9.248, 3.362], [0.511, 9.658, 8.46]], "Si": [[4.488, 3.136, 3.263], [1.128, 9.001, 1.851], [3.48, 6.078, 4.872], [4.928, 1.199, 1.167], [5.87, 7.55, 7.504], [7.041, 4.637, 2.256], [10.582, 9.162, 9.586], [9.865, 0.799, 7.037], [10.452, 6.174, 10.075], [6.464, 0.218, 5.366], [2.245, 4.183, 1.222], [0.984, 5.47, 3.444], [9.401, 10.937, 0.737], [8.233, 7.618, 9.498], [3.663, 1.495, 5.679], [7.845, 2.852, 5.912], [5.925, 9.847, 2.757], [3.793, 7.953, 2.598], [3.2, 8.366, 10.826], [6.649, 3.441, 10.838], [1.259, 11.059, 8.103], [2.263, 5.585, 9.573], [10.314, 3.624, 4.735], [10.932, 8.034, 5.021]], "Y": [[1.331, 0.788, 0.493], [3.981, 0.442, 9.045], [6.354, 9.51, 10.79], [8.81, 8.026, 2.243], [6.809, 5.582, 5.089], [3.228, 9.408, 5.72], [7.727, 1.286, 9.246], [4.814, 4.161, 7.671], [9.898, 3.396, 1.102], [1.033, 5.858, 6.787], [0.361, 0.193, 4.359], [8.621, 9.048, 6.514]]}}, "run_times": ["melt and quench on the learned potential PET-MAD-S 1.6 (with VASP's single points, to correct its pressure), 6 runs (102 atoms): 3,666 to 7,228 s each on 4 vCPUs (AMD EPYC, Intel Xeon).", "r²SCAN+rVV10 relaxation in VASP, 6 runs (102 atoms): 279 to 2,048 s each on 16 vCPUs (AMD EPYC, Intel Xeon).", "r²SCAN response to a field in VASP, 4 runs (102 atoms): 896 to 1,728 s each on 16 vCPUs (AMD EPYC, Intel Xeon).", "r²SCAN+rVV10 force constants in VASP, 4 runs (102 atoms): 559 to 713 s each on 16 vCPUs (AMD EPYC).", "r²SCAN+rVV10 elastic constants in VASP, 6 runs (102 atoms): 718 to 1,367 s each on 16 vCPUs (AMD EPYC).", "HSE06 levels in VASP, 4 runs (102 atoms): 172 to 296 s each on 16 vCPUs (AMD EPYC, Intel Xeon).", "r²SCAN optical spectrum in VASP, 4 runs (102 atoms): 664 to 1,280 s each on 16 vCPUs (AMD EPYC).", "r²SCAN response to a field in VASP (again, by damped steps, as the Born charges had missed their sum rule), 2 runs (102 atoms): 2,403 to 3,397 s each on 16 vCPUs (AMD EPYC)."]}